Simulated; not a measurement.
{"film": "amorphous Ga–Zn oxide (Ga:Zn = 5:1)", "defect": "one H in an oxygen vacancy", "method": "Plane-wave PAW DFT in VASP 6.6.1, with the potentials In_d, Ga_d_GW, Zn, O and H, at 450 eV, in a periodic amorphous cell of about 72 metal atoms, made self-consistent at the one k-point (¼, ¼, ¼). Each run begins with a rough one in PBEsol, which in a charged cell gives a BRMIX warning, as it starts from neutral atoms. Every run is a single point at a structure that r²SCAN relaxed in our DFT code, in a cell that a learned potential had quenched. A defect's structure is a minimum from a search about one site. It needn't be the lowest there, nor its charge the stable one. The cell has one defect for about 100 O, and a uniform background cancels any charge. Its O are matched to the perfect film's by the least movement, which also names any vacant site, and a distance from the defect is from the nearest of that site and its H. r²SCAN and LAK are meta-GGAs, and HSE06 is a screened hybrid. A quadrupole coupling, as NMR sees it, is C_Q = eQV_zz/h, where V_zz is the largest principal value in size of the electric field gradient at the nucleus, with the atoms at rest and no spin. η is that tensor's asymmetry, from 0 to 1, and near 1 the sign of C_Q means little. Q is 2.85783 for ²H, −25.58 for ¹⁷O, 772 for ¹¹⁵In, 107 for ⁷¹Ga and 122 for ⁶⁷Zn, in mb (Pyykkö, Mol. Phys. 116, 1328, 2018), the last good to 8%. The cores are frozen, so their polarisation is left out. The atoms described are any H, any hydroxyl's O, the nearest metal to any H on metal and, where electrons are trapped, the nearby metal or pair of metals whose spheres gain most s electrons in r²SCAN. Beside an H, those must also match the metals that hold the electrons in our DFT code. If that leaves no O or no metal, the most changed one is added, which is that within 4 Å whose 1s level the defect moves most, up or down. In, Ga and Zn count as bonded to O within 2.65, 2.35 and 2.5 Å, and to H within 2.45, 2.2 and 2.25, and H to O within 1.3.", "film's_making": "The film is modelled by 8 cubic, periodic and stoichiometric cells of 174 atoms, with no surface and no hydrogen of their own. A learned potential cooled each from a melt, at 10 K/ps from 1,900 to 700 K, at no pressure. r²SCAN relaxed the cells to zero pressure, though a cube keeps a shear stress of about 1 GPa, and aged them: it put a vacancy (neutral, and +2) or a proton at each O, or a hydride beside each metal atom, relaxed, undid that and relaxed again, and kept any form that was over 0.04 eV lower with no O–O or metal–metal bond. A wider search can still find lower ones. A sputtered or ALD film isn't made so, and its structure may differ.", "known_errors": "Against PySCF's r²SCAN with all electrons in 11 small molecules, the gradients at In, Ga and Zn were on average 10 to 12% too small with the usual potentials, and 2 to 4% with semicore ones, which free the next s and p shells. With either they were about 4% too small at O, and 3% too large at H. In four cells of amorphous InGaZnO₄, semicore potentials raised In's by 10%, Ga's by 9% and Zn's by 4%. No value here is corrected for that. In five defects' cells with the usual potentials, a cutoff of 600 eV or four k-points moved an element's in r²SCAN by under 1% on average. No larger cell was tried, and no second code has repeated a film.", "lab_check": "Against seven measured couplings of Zn, Ga and O in crystalline oxides and hydroxides, r²SCAN's median miss was 20%, which misses our bar of 15%, LAK's 20% and HSE06's 18%. r²SCAN's were 20 to 26% too small at three Ga, 43% at the one Zn, and up to 17% too large at three O. With semicore potentials, which we tried afterwards, its median miss was 18%. We found none at In or H, or in a film.", "series": "Quadrupole couplings: single H atoms in oxygen vacancies in amorphous Ga–Zn oxide (Ga:Zn = 5:1)", "cell": {"name": "cell 5, site 72", "atoms_with_no_defect": "Ga60 Zn12 O102", "side_Å": 12.83, "film's_density_g/cm³": 5.2}, "charge": "+1", "hydrogen_is": "H on metal", "metals_about_the_vacant_site_in_the_perfect_film": "Ga3", "atoms_within_4_Å_of_the_defect_or_described_below,_by_their_numbers_in_this_cell,_xyz_in_Å": "the vacant site: -0.09 0.30 -0.53; H 173: 0.00 0.00 0.00; Ga 39: 1.54 -0.13 0.00; Ga 25: -0.40 0.13 -2.61; O 76: -0.22 -1.51 -1.94; O 130: -0.88 2.02 -2.33; O 152: 1.98 1.76 0.18; Ga 53: -2.05 2.34 -0.93; O 135: 2.42 -0.91 1.40; O 158: -3.01 0.90 -0.61; O 149: 2.63 -0.63 -1.40; Ga 32: 0.79 2.89 0.95; O 116: -0.87 3.23 0.18; O 142: -2.15 -1.26 1.93; O 109: 1.13 0.64 -3.57; Ga 48: 1.38 -1.46 2.82; O 75: 0.21 2.35 2.56; O 83: 0.16 -0.23 3.55; Zn 64: -3.46 0.04 1.11; O 165: -1.93 0.05 -3.66; Ga 30: 2.78 0.49 -2.81; Ga 7: -1.67 -0.13 3.31; O 126: 0.48 -2.93 2.22; Ga 15: -1.36 -2.89 1.96; O 143: -2.50 1.31 2.48", "about_this_form": ["The film doesn't go back once this defect is undone, so its changes include a lasting rearrangement."], "nuclei": [{"nucleus": "²H of atom 173", "is": "an H on metal", "neighbours_(and_how_many_O_each_metal_has)": "Ga at 1.55 Å (3 O); nearest O at 2.47 and 2.66 Å", "C_Q_MHz": {"r²SCAN": 0.075, "LAK": 0.078, "HSE06": 0.076}, "η": {"r²SCAN": 0.06, "LAK": 0.07, "HSE06": 0.07}}, {"nucleus": "¹⁷O of atom 130", "is": "the most changed O within 4 Å", "neighbours_(and_how_many_O_each_metal_has)": "Ga at 1.86 Å (4 O), Ga at 1.96 Å (4 O), Zn at 2.06 Å (5 O), Ga at 2.13 Å (6 O)", "from_the_defect_Å": 2.61, "in_the_perfect_film": "Ga at 1.84 Å (4 O), Ga at 1.88 Å (5 O), Zn at 1.92 Å (4 O)", "moved_from_there_Å": 0.4, "in_the_perfect_film_in_r²SCAN": {"C_Q_MHz": 4.76, "η": 0.58}, "C_Q_MHz": {"r²SCAN": 2.93, "LAK": 2.75, "HSE06": 3.0}, "η": {"r²SCAN": 0.52, "LAK": 0.56, "HSE06": 0.49}}, {"nucleus": "⁷¹Ga of atom 39", "is": "the nearest metal to an H on metal", "neighbours": "O at 1.82, 1.84 and 1.95 Å; H at 1.55 Å; nearest metal Ga at 3.12 Å", "from_the_defect_Å": 1.55, "in_the_perfect_film": "O at 1.81, 1.84, 1.84 and 1.87 Å; nearest metal Ga at 2.99 Å", "moved_from_there_Å": 0.28, "in_the_perfect_film_in_r²SCAN": {"C_Q_MHz": -15.5, "η": 0.61}, "C_Q_MHz": {"r²SCAN": -31.6, "LAK": -31.4, "HSE06": -32.6}, "η": {"r²SCAN": 0.79, "LAK": 0.8, "HSE06": 0.79}}], "other_atoms_within_4_Å": {"columns": "the atom (and its neighbours), its distance from the defect in Å, C_Q in MHz in the perfect film in r²SCAN, the same here in r²SCAN, LAK and HSE06, and η here in r²SCAN", "rows": ["Ga 25 (4 O) 2.11 -15.5 31.6 31.6 32.6 0.61", "O 76 (Ga2) 2.30 5.11 -6.39 -6.03 -6.60 0.73", "O 152 (Ga3) 2.63 4.94 5.65 5.20 5.89 0.41", "Ga 53 (4 O) 2.85 16.9 -28.8 -28.8 -30.0 0.78", "O 135 (Ga2Zn) 2.94 6.07 5.64 5.21 5.84 0.17", "O 158 (Ga2Zn) 2.99 5.68 4.72 4.42 4.88 0.57", "O 149 (Ga2Zn) 3.00 5.57 5.72 5.36 5.92 0.51", "Ga 32 (4 O) 3.10 -16.2 14.3 14.3 14.9 0.56", "O 116 (Ga3) 3.11 5.29 5.13 4.81 5.31 0.31", "O 142 (Ga2Zn) 3.16 5.23 5.28 4.91 5.46 0.50", "O 109 (Ga3) 3.29 6.11 6.19 5.84 6.36 0.28", "Ga 48 (4 O) 3.46 13.3 16.7 16.7 17.2 0.73", "O 75 (Ga3) 3.48 4.51 5.25 4.93 5.40 0.33", "O 83 (Ga3) 3.56 5.70 5.94 5.51 6.15 0.32", "Zn 64 (5 O) 3.63 20.9 19.5 19.9 19.6 0.83", "O 165 (Ga3) 3.63 5.79 4.94 4.67 5.10 0.40", "Ga 30 (4 O) 3.66 -7.8 7.8 7.8 8.1 0.25", "Ga 7 (4 O) 3.71 -11.2 -8.8 -9.0 -9.3 0.52", "O 126 (Ga3) 3.71 6.28 6.40 5.93 6.61 0.36", "Ga 15 (4 O) 3.74 -7.0 8.0 8.0 8.4 0.84", "O 143 (Ga2Zn) 3.76 5.53 6.08 5.73 6.27 0.32"]}, "run_times": ["r²SCAN ground state, with core levels and field gradients, in VASP, 2 runs (174 atoms): 496 to 632 s each on 16 vCPUs (AMD EPYC, Intel Xeon).", "LAK ground state, with core levels and field gradients, in VASP (174 atoms): 833 s on 16 vCPUs (AMD EPYC).", "HSE06 ground state, with core levels and field gradients, in VASP (174 atoms): 3,523 s on 16 vCPUs (AMD EPYC)."]}